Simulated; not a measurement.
{"formula": "Rb2TeSe4", "space_group": "C2/m", "property": "band gap", "method": {"name": "HSE06, without phonons or spin–orbit coupling, but for the values that name the coupling", "program": "dft", "known_error": "In our tests on 150 semiconductors to which it gave 1 to 4 eV, HSE06 missed the measured gap by 0.3 eV on average, and was up to about 1 eV too narrow in ionic ones."}, "notes": ["HSE06's band edges were sought on its k-mesh, at points where the ground state's bands lie at or near their edges, and where its own levels pointed to a narrower gap. So a place that symmetry doesn't fix is usually taken from those bands, and is only rough.", "The change that spin–orbit coupling makes to the gap is from HSE06 made self-consistent with it.", "Coordinates of k are in the reciprocal axes of the conventional cell."], "values": {"band_gap_eV": 1.66, "gap_type": "indirect", "valence_top_at": "Γ", "conduction_bottom_at": "near k = (1, 0.18, −0.5)", "least_direct_gap_eV": 1.79, "least_direct_gap_at": "near k = (0.73, 0.41, −0.35)", "band_gap_with_spin_orbit_eV": 1.62, "least_direct_gap_with_spin_orbit_eV": 1.76}, "structure": {"cell": {"a": 10.995, "b": 8.561, "c": 5.283, "beta": 116.24}, "sites": [["Rb", "4i", 0.3235, 0, 0.6662], ["Te", "2a", 0, 0, 0], ["Se", "8j", 0.0849, 0.2373, 0.7381]], "relaxed_in": "r²SCAN+rVV10", "starting_structure": "a calculated one from the Materials Project"}, "ground_state": {"method": "r²SCAN+rVV10", "program": "dft", "energy_above_hull_meV_per_atom": 0, "band_gap_eV": 1.14, "band_gap_with_spin_orbit_eV": 1.11, "magnetic_order": "none"}, "run_times": {"this_property": ["HSE06 single point with band energies, 2 runs (7 atoms): 10 s (24 k-points, bands at 2 k-points) and 24 s (75 k-points, bands at 7 k-points) on 16 vCPUs (AMD EPYC).", "HSE06+SOC single point with band energies (7 atoms, 24 k-points, bands at 2 k-points): 72 s on 16 vCPUs (AMD EPYC).", "Together these used 28 vCPU-minutes."]}}